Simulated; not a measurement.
{"formula": "VCo5Ga2", "space_group": "I4/mmm", "property": "orbital make-up of the electronic states", "method": {"name": "r²SCAN, with Löwdin's projections of the states", "program": "our DFT code", "known_error": "In our tests on 61 crystals, our DFT code and VASP agreed within 0.05 eV on a centre and 1 point on a share nine times in ten, but another choice of orbitals often changes a share by 10 to 60% of itself, and typically moves a centre by 0.1 eV, or by 0.3 for an early metal's d and 0.7 for a metal's p."}, "notes": ["Our DFT code projects the states on free atoms' orbitals, made orthogonal by Löwdin's method, and our own script averages over energy, so counts and shares are approximate.", "A shell's centre is the mean energy of the middle 80% of its filled states, over all its element's atoms, and its marks are the means around their 10% and 90% points. Its count includes its share of the bonds, so a formally empty shell has one too.", "Energies are from the Fermi level, and states are counted down to −12 eV, or −17 for V 3d, Ga 4s and Ga 4p. A shell may have gaps between its marks, so its centre is a mean and needn't be a level. Weight in a distant band can pull a mark far out, and the centre too.", "Densities of states are of both spins, and are converged to about 5%, except beside narrow peaks and in dips. Those at the Fermi level are averaged over about 0.1 eV, so beside a steep edge they take in its tail.", "The rest of the states lies in shells that aren't named, such as most elements' outer s, or in no orbital, as between the atoms. Most metals' empty p shells aren't projected on, so their neighbours' counts and shares take in part of that weight.", "The remaining notes are on the crystal's structure and ground state.", "r²SCAN puts the magnetic metals Cr, Fe and Co too low in energy beside many of their compounds, so one that has been made can seem unstable, most of all where that element is among its competing phases.", "r²SCAN can give a metal moments that are too large, or that the real one lacks, and can choose the wrong order."], "caution": "The crystal's structure or ground state is in some doubt; see the notes after the results.", "structure": {"cell": {"a": 4.059, "c": 11.315}, "sites": [["V", "2a", 0, 0, 0], ["Co", "2b", 0, 0, 0.5], ["Co", "8g", 0, 0.5, 0.1196], ["Ga", "4e", 0, 0, 0.2516]], "relaxed_in": "r²SCAN", "starting_structure": "a calculated one from the Alexandria database"}, "values": {"filled_shells": {"V 3d": {"electrons_per_atom": 4.0, "centre_eV": -2.55, "lower_mark_eV": -4.8, "upper_mark_eV": -0.5}, "Co 3d": {"electrons_per_atom": 7.8, "centre_eV": -2.7, "lower_mark_eV": -4.8, "upper_mark_eV": -1.0}, "Ga 4s": {"electrons_per_atom": 1.1, "centre_eV": -7.78, "lower_mark_eV": -10.7, "upper_mark_eV": -3.7}, "Ga 4p": {"electrons_per_atom": 2.6, "centre_eV": -4.44, "lower_mark_eV": -8.6, "upper_mark_eV": -1.4}}, "states_at_the_fermi_level_per_eV_per_atom": 0.58, "mean_states_per_eV_per_atom_in_ranges_from_the_fermi_level": {"−1.5 to 0 eV": 0.86, "−0.3 to 0 eV": 0.42, "0 to 0.3 eV": 0.65, "0 to 1.5 eV": 0.98}, "shares_at_the_fermi_level_percent": {"Co 3d": 66, "V 3d": 21, "Ga 4p": 4, "Ga 4s": 1, "the rest": 7}, "states_at_the_fermi_level_per_eV_per_atom_of_its_element": {"V 3d": 0.97, "Co 3d": 0.61, "Ga 4s": 0.023, "Ga 4p": 0.1}}, "ground_state": {"method": "r²SCAN", "program": "our DFT code", "energy_above_hull_meV_per_atom": 76, "magnetic_order": "ferromagnetic"}, "notes_on_the_results": {"notes": ["Within 1.5 eV of the Fermi level the density of states, per eV and atom and averaged over about 0.1 eV, is highest (1.78) at +1.30 eV. Within 1.5 eV of the Fermi level it is lowest (0.33) at +0.90 eV.", "The remaining notes are on the crystal's structure and ground state.", "The crystal's relaxation moved far from the starting structure."]}, "run_times": {"this_property": ["Our DFT code, r²SCAN single point with density of states (8 atoms, 9×9×9 k-mesh, 17×17×17 k-mesh for the density of states, spin-polarised): 53 s on 16 vCPUs (AMD EPYC)."]}}